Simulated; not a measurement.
{"material": "amorphous Hf₅₄La₄₆ oxynitride with 33% N", "nominal_atomic_percent": {"Hf": 21.43, "La": 18.26, "N": 19.9, "O": 40.41}, "how_its_cells_were_made": "The learned potential PET-MAD-S 1.6 cooled 6 melts of about 100 atoms (starting temperature 4300 to 4500 K) at 94 to 99 K/ps, with its pressure corrected to DFT's, to 45% of their starting temperature, and then to 300 K in a few ps. VASP, in r²SCAN+rVV10 without spin, then relaxed each glass's atoms and volume at 0 K. Springs kept the hot anions from pairing. So fast a quench leaves more disorder than a real glass has, and the composition may really crystallise or unmix.", "cell": "Number 5 of 6. One cell's values scatter about the glass's.", "atoms_in_the_cell": {"Hf": 22, "La": 18, "N": 20, "O": 41}, "structure": {"method": "A learned potential's quench, last relaxed in r²SCAN+rVV10 by our DFT code.", "cubic_cell_side_angstrom": 11.526, "positions_angstrom": {"Hf": [[8.43, 7.39, 7.46], [7.12, 6.35, 1.53], [2.05, 9.49, 2.53], [8.93, 2.2, 0.26], [0.02, 0.19, 1.24], [4.18, 1.33, 4.43], [10.94, 8.81, 8.39], [11.0, 8.21, 0.94], [0.8, 2.7, 10.7], [4.49, 8.31, 0.08], [1.13, 0.62, 4.16], [9.89, 10.88, 3.64], [8.68, 7.62, 4.13], [2.55, 7.0, 8.16], [7.7, 3.29, 7.99], [6.26, 0.45, 10.69], [1.44, 3.5, 2.71], [10.14, 5.54, 2.19], [6.86, 1.4, 2.81], [5.27, 9.65, 8.79], [5.54, 7.33, 6.37], [7.01, 4.87, 4.52]], "La": [[1.88, 5.99, 11.51], [1.84, 10.01, 10.05], [3.31, 4.31, 5.81], [9.27, 5.38, 10.53], [9.83, 2.82, 4.45], [0.18, 1.23, 7.27], [7.75, 9.45, 0.77], [11.3, 5.1, 7.73], [3.95, 0.22, 1.24], [9.37, 0.09, 9.31], [0.5, 6.75, 4.66], [5.75, 9.73, 3.77], [2.86, 9.81, 6.08], [5.79, 5.93, 9.49], [4.04, 6.67, 3.15], [4.09, 1.56, 8.43], [7.54, 11.06, 6.53], [5.05, 3.67, 0.85]], "N": [[8.37, 5.72, 3.21], [1.81, 11.1, 0.63], [7.36, 6.91, 5.65], [10.69, 0.56, 5.06], [11.34, 4.56, 3.42], [0.38, 1.74, 2.59], [1.96, 3.63, 0.68], [6.38, 11.5, 8.75], [7.02, 8.1, 2.66], [6.49, 7.81, 8.25], [4.84, 2.05, 2.67], [1.51, 8.18, 1.04], [3.19, 11.17, 3.72], [3.67, 8.05, 9.7], [0.36, 10.53, 3.12], [10.46, 7.54, 2.94], [1.31, 8.49, 7.55], [10.81, 1.35, 11.19], [5.29, 10.2, 10.96], [9.06, 9.42, 7.75]], "O": [[10.08, 6.94, 8.69], [11.12, 3.27, 6.43], [4.36, 2.24, 6.25], [8.46, 9.75, 4.49], [5.84, 5.12, 2.6], [7.94, 3.93, 6.09], [6.96, 2.09, 0.84], [4.28, 6.12, 7.5], [1.6, 5.76, 9.26], [6.37, 11.09, 1.93], [11.17, 3.99, 9.82], [10.06, 10.11, 1.31], [5.42, 9.63, 6.64], [8.86, 7.11, 0.62], [8.19, 0.11, 11.22], [4.42, 8.15, 4.92], [4.14, 6.3, 0.7], [11.49, 10.83, 8.69], [11.17, 6.17, 0.49], [6.16, 0.48, 4.61], [7.53, 3.05, 3.71], [2.4, 2.45, 4.27], [6.87, 5.02, 11.43], [4.64, 1.67, 10.86], [5.14, 5.5, 5.11], [5.84, 3.41, 8.52], [3.55, 10.7, 8.39], [9.99, 7.11, 5.89], [8.68, 1.44, 7.49], [4.08, 9.12, 1.93], [1.68, 5.75, 6.58], [1.93, 0.42, 6.14], [9.47, 3.94, 0.98], [6.32, 7.64, 11.44], [2.06, 8.31, 4.11], [8.49, 2.77, 9.95], [8.02, 5.29, 8.48], [2.51, 5.12, 3.68], [11.17, 8.83, 10.42], [8.97, 0.88, 2.67], [1.8, 2.02, 9.11]]}}, "density": {"method": "The volume that VASP's r²SCAN+rVV10 gave after the learned potential's quench.", "known_error": "It was 4% from the measured density (root mean square) in 45 oxide glasses and dense films.", "g_per_cm3": 7.99}, "thermal_conductivity": {"method": "Calculated by the harmonic theory of Allen and Feldman, in r²SCAN+rVV10 without spin, by our plane-wave PAW DFT code. That relaxed the cell's atoms again at its volume, to 0.003 eV/Å, and found its force constants by perturbation theory, at 500 eV and Γ. They were interpolated to 4×4×4 wavevectors, with the long-ranged forces of the Born charges. A mode's diffusivity sums its couplings to the others by the heat flux, and we gave that sum's delta function a Gaussian's standard deviation of 0.92 meV, which is four spacings of the lower half of the modes. The modes have Bose–Einstein statistics, and the structure is frozen at every temperature. Anharmonicity, the long free paths of sound waves, any electrons' heat and a film's interfaces are left out.", "known_error": "It usually reads low, and it failed its check on films. For about 55 bulk oxide glasses at room temperature, it gave a median 0.8 of the measured value, and 0.65 to 1.1 for eight in ten. About a quarter of those were measured as diffusivities, which we multiplied by our own heat capacities. For 19 oxide and nitride films the median was 0.8 too, but that range was 0.5 to 1.6, and it predicted the changes between one laboratory's films no better than assuming none. In–Zn and In–Ga–Zn oxides read 0.45 to 0.75, and no oxide of Hf or Zr could be checked. Other temperatures are nearly unchecked, and the cold values can be much lower still, as Si₃N₄'s was at 100 K.", "at_300_k_w_per_m_k": 0.737, "along_x_y_and_z_at_300_k_w_per_m_k": [0.708, 0.721, 0.783], "by_temperature_w_per_m_k": {"100 K": 0.409, "150 K": 0.538, "200 K": 0.63, "250 K": 0.693, "300 K": 0.737, "400 K": 0.79, "500 K": 0.819, "600 K": 0.836}}, "dielectric_response": {"method": "Perturbation theory in r²SCAN+rVV10 by our DFT code, on a shifted 2×2×2 mesh, with the ions' part from the harmonic modes at Γ. One soft mode can dominate that part in a cell.", "known_error": "These weren't themselves checked against measurements. In 356 oxide cells both constants were a median 2% above those of a method in VASP, whose static constant erred by about 25% against measured oxides. That one was 1.6 to 1.8 times too high for five of nine films with much La or Zr, and only 0.4 to 0.6 of the four highest measured constants, those of Nb₂O₅, SrTa₂O₆, LaLuO₃ and a bismuth borate.", "electronic_dielectric_constant": 5.2, "static_dielectric_constant": 28.5, "mean_born_charges_e": {"Hf": 4.5, "La": 4.21, "N": -3.19, "O": -2.71}}, "run_times": ["r²SCAN+rVV10 relaxation, perturbation theory with a field and Allen–Feldman sums in our DFT code (101 atoms): 1,045 s on 16 vCPUs (AMD EPYC)."]}